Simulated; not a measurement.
{"material": "amorphous SiO₂/largely crystalline HfO₂ with an oxide layer of 50% Nd and 50% U, at 3.6×10¹⁴ cations/cm²", "family": "thinner and thicker dipole layers between amorphous silica and largely crystalline hafnia", "design": {"dopant": "U", "codopant": "Nd", "share": 50, "cations": 4}, "added_cations_1e14_per_cm2": {"Nd": 1.81, "U": 1.81}, "method": "Learned potentials made this structure. NEP89 quenched the two films, and PET-MAD relaxed them, and then, with every mass set to 25 u, melted the middle of the stack at 5000 K, held it at 3200 K for 4.5 ps, cooled it to 1400 K in 9 ps and then to 100 K, and relaxed it. r²SCAN in our DFT code at 500 eV (PAW, Γ point, dipole correction) then relaxed it for up to 12 steps, towards 0.12 eV/Å. Atoms tagged 0 stayed where the potentials put them, and those tagged 2 moved as one body. The undoped stacks' and crystalline oxides' values were calculated beforehand in our DFT code, with the same PAW files. A threshold shift is the vacuum step of a blank, which is the same stack with a layer of HfO₂, less this stack's. The learned potential is poor for open 4f shells, so it melted La in place of Nd, and only the DFT relaxation tells the two apart. There Nd is trivalent, with its 4f electrons held in the core, so their levels are left out of the gap. The blank's layer has as many cations as this one. What HSE06 adds to the blank is taken from a blank with eight. No cell was tested for whether bonds still join the silica to the hafnia.", "check_against_measurements": "At this dose the method failed its check. With La, Al and Y, mean shifts from the blank were 0.165 V off, where predicting no shift gives 0.166, though the three came out in the measured order. From the stack with no layer, which wasn't the check's zero, they were 0.05 V off. The measured values were interpolated or scaled from other doses, and the other elements and quantities are unchecked at this one. No measured shift was compared for Nd. No measured shift was compared for U.", "limits": "There is no silicon channel, gate metal or fixed charge, and the layer was put at the interface by hand. The potentials have no explicit long-range electrostatics. PET-MAD's energies favour large dipoles more than r²SCAN's do, so it probably exaggerates differences between layers. The slab's free faces can set its gap. The melt's height is fixed by an assumed volume for each oxide, which the added thickness mostly repeats.", "note": "This is one small glass. Its step scatters from glass to glass by 0.6 to 1.2 V, depending on the layer, so only the mean of many is a prediction. A state's shares are as our DFT code divides it among the atoms, and another division would give other shares.", "caution": "Some of these results are doubtful; see the notes after them.", "zero_of_the_shifts": "The blank only adds HfO₂ to HfO₂, which should shift nothing, yet its vacuum step lies 0.21 ± 0.05 V from that of the stack with no layer, for an unknown cause. So the zero of these shifts is unsure by about that much, and those from the blank were mostly more negative than the measured ones.", "threshold_shift_of_all_cells_V": {"mean": -0.228, "standard_error": 0.063, "cells": 125, "mean_from_the_stack_with_no_layer": -0.016}, "r2SCAN": {"vacuum_step_hafnia_less_silica_eV": -1.405, "slab_gap_eV": 1.123, "highest_filled_state_shares": {"Si": 0.04, "O": 0.95, "Hf": 0.0, "Nd": 0.0, "U": 0.0}, "lowest_empty_state_shares": {"Si": 0.0, "O": 0.11, "Hf": 0.0, "Nd": 0.0, "U": 0.89}, "threshold_shift_V": 0.717, "largest_force_left_eV_per_angstrom": 0.108, "dopants": {"Nd": {"effective_coordination_number": 5.58, "oxygen_bond_angstrom": 2.38, "share_of_its_oxygens_on_Si": 0.45, "share_of_its_oxygens_on_Hf": 0.45}, "U": {"effective_coordination_number": 4.47, "oxygen_bond_angstrom": 1.987, "share_of_its_oxygens_on_Si": 0.3, "share_of_its_oxygens_on_Hf": 0.5}}, "Si_O_Si_bridges": 44, "oxygens_on_one_Si": 8, "O_O_bonds": 0}, "structure_from_the_learned_potentials": {"cell_angstrom": [10.5, 10.5, 28.0], "elements": "Si O O O O O O O O O Si O Si O O Si Si Si O O O O Si O O O O O Si O O Si O O O Si Si O O O O O O O O Si O Si O O Si Si Si O Si Si Si Si O O Si O O Si O O O Si O O Si O O O Hf Hf Hf O O Hf Hf O O O O Hf O O O Hf O O Hf O O O Hf O O Hf Hf Hf O Hf O O O O Hf O Hf O O O Hf Hf O O O O Hf O Hf O Hf O O O O Hf O O O O O O O Hf O O O O Hf Hf Nd O O Nd U O O O O O U O O", "tags": "1011111110001011000010010010010011111100010010001011111110001100110001112112111111112222111212121212212112212222211121222121221212221121112112221111111111111", "positions_angstrom": [[6.626, 4.435, 11.543], [1.604, 3.578, 8.526], [8.903, 1.866, 9.244], [10.403, 3.409, 10.653], [7.408, 5.777, 11.861], [8.486, 9.897, 9.919], [6.333, 10.458, 12.779], [5.57, 4.72, 10.339], [5.597, 9.386, 10.47], [5.848, 6.997, 8.889], [1.526, 3.075, 6.993], [8.261, 9.441, 5.262], [9.07, 2.512, 10.694], [1.726, 1.472, 6.927], [9.794, 6.61, 11.811], [0.44, 6.423, 12.923], [8.939, 3.014, 5.908], [4.393, 4.19, 6.935], [9.164, 0.213, 7.385], [5.529, 4.785, 5.876], [4.241, 1.141, 10.287], [5.599, 0.946, 6.09], [9.341, 0.075, 5.767], [10.128, 9.373, 12.246], [7.541, 5.536, 7.446], [2.897, 3.779, 6.329], [4.463, 1.891, 12.807], [0.413, 10.182, 5.505], [8.28, 0.438, 8.705], [1.829, 7.078, 12.277], [4.138, 5.215, 8.168], [7.196, 8.347, 5.894], [1.592, 5.257, 10.453], [7.575, 8.296, 11.819], [0.499, 10.314, 9.956], [9.727, 10.202, 10.98], [1.532, 9.236, 9.346], [5.84, 4.194, 12.963], [1.435, 9.415, 7.745], [3.192, 10.084, 5.857], [8.231, 4.339, 5.204], [9.419, 1.222, 11.654], [5.116, 2.912, 7.631], [6.744, 0.899, 8.42], [8.368, 6.853, 9.66], [7.1, 5.345, 5.886], [7.702, 2.66, 6.931], [7.386, 6.855, 8.39], [2.998, 9.408, 9.97], [7.171, 6.848, 5.206], [1.419, 3.709, 10.146], [4.81, 5.889, 9.473], [3.366, 1.588, 11.591], [7.716, 3.268, 11.199], [4.404, 10.139, 9.697], [8.317, 6.961, 11.29], [6.12, 9.026, 11.981], [1.708, 10.411, 6.489], [7.702, 8.119, 7.423], [9.097, 1.572, 5.116], [5.392, 0.902, 13.743], [7.654, 5.494, 15.062], [4.488, 10.1, 8.086], [6.295, 1.896, 7.228], [1.234, 7.691, 9.733], [2.389, 0.508, 12.212], [5.653, 8.899, 5.912], [4.717, 10.113, 6.477], [10.487, 3.394, 6.419], [2.514, 2.912, 11.073], [2.128, 6.735, 10.691], [3.715, 6.678, 10.356], [4.69, 5.933, 22.884], [9.565, 3.845, 18.166], [10.46, 8.493, 15.572], [6.128, 9.436, 21.357], [10.418, 2.534, 16.861], [6.147, 9.556, 19.134], [3.524, 8.451, 17.344], [7.696, 0.427, 18.812], [2.27, 7.678, 18.614], [9.269, 10.019, 14.941], [1.018, 2.443, 19.22], [0.739, 6.133, 19.267], [2.248, 5.935, 22.832], [0.878, 2.435, 21.352], [9.94, 9.434, 22.884], [5.014, 0.686, 21.066], [3.163, 5.836, 18.332], [8.094, 0.926, 15.581], [3.936, 0.633, 18.045], [10.262, 7.685, 21.069], [5.131, 9.744, 17.396], [5.015, 7.684, 21.07], [3.404, 3.277, 18.405], [10.264, 4.186, 21.068], [9.517, 7.622, 18.631], [2.248, 2.435, 22.825], [8.135, 6.207, 18.254], [8.794, 4.183, 22.461], [6.131, 2.434, 21.362], [7.722, 4.122, 18.771], [9.94, 5.934, 22.884], [7.167, 6.858, 16.507], [5.972, 8.333, 16.115], [5.014, 4.183, 21.07], [2.289, 0.682, 20.87], [1.589, 9.309, 14.843], [0.879, 5.936, 21.358], [2.248, 9.438, 22.83], [3.542, 4.182, 22.458], [7.499, 2.437, 22.84], [7.542, 4.18, 20.877], [0.834, 4.879, 13.31], [4.705, 4.628, 17.834], [1.714, 4.314, 18.683], [7.541, 0.69, 20.877], [1.32, 4.107, 16.684], [7.541, 7.684, 20.876], [4.689, 9.434, 22.881], [3.542, 0.683, 22.455], [4.628, 0.028, 14.861], [6.128, 5.933, 21.36], [6.726, 0.394, 16.966], [3.543, 7.683, 22.459], [7.498, 9.438, 22.83], [1.418, 9.46, 19.248], [2.292, 4.186, 20.871], [0.683, 7.769, 17.359], [8.793, 7.684, 22.46], [9.942, 2.433, 22.881], [10.262, 0.684, 21.066], [6.842, 2.354, 19.265], [5.372, 5.775, 16.219], [4.689, 2.432, 22.884], [6.63, 3.727, 17.02], [4.313, 3.567, 15.516], [2.138, 0.785, 18.643], [7.499, 5.936, 22.832], [8.944, 1.266, 17.438], [9.449, 2.34, 15.13], [2.291, 7.684, 20.875], [0.879, 9.435, 21.356], [8.794, 0.684, 22.46], [3.748, 8.354, 14.58], [1.856, 2.488, 14.464], [1.167, 1.013, 16.943], [0.622, 0.564, 13.581], [2.323, 4.232, 14.659], [8.764, 8.068, 16.732], [9.0, 9.421, 19.103], [2.902, 5.958, 14.865], [5.076, 8.148, 12.81], [6.548, 1.872, 14.497], [6.183, 4.131, 15.008], [10.441, 7.036, 14.321], [5.961, 5.364, 19.128]]}, "structure_after_r2SCAN": {"cell_angstrom": [10.5, 10.5, 28.0], "elements": "Si O O O O O O O O O Si O Si O O Si Si Si O O O O Si O O O O O Si O O Si O O O Si Si O O O O O O O O Si O Si O O Si Si Si O Si Si Si Si O O Si O O Si O O O Si O O Si O O O Hf Hf Hf O O Hf Hf O O O O Hf O O O Hf O O Hf O O O Hf O O Hf Hf Hf O Hf O O O O Hf O Hf O O O Hf Hf O O O O Hf O Hf O Hf O O O O Hf O O O O O O O Hf O O O O Hf Hf Nd O O Nd U O O O O O U O O", "tags": "1011111110001011000010010010010011111100010010001011111110001100110001112112111111112222111212121212212112212222211121222121221212221121112112221111111111111", "positions_angstrom": [[6.632, 4.428, 11.48], [1.604, 3.578, 8.526], [8.907, 1.864, 9.244], [10.402, 3.425, 10.638], [7.401, 5.762, 11.849], [8.485, 9.904, 9.93], [6.252, 10.404, 12.862], [5.596, 4.714, 10.275], [5.565, 9.422, 10.499], [5.848, 6.997, 8.889], [1.526, 3.075, 6.993], [8.261, 9.441, 5.262], [9.087, 2.512, 10.687], [1.726, 1.472, 6.927], [9.766, 6.666, 11.737], [0.397, 6.449, 12.835], [8.939, 3.014, 5.908], [4.393, 4.19, 6.935], [9.164, 0.213, 7.385], [5.529, 4.785, 5.876], [4.189, 1.161, 10.252], [5.599, 0.946, 6.09], [9.341, 0.075, 5.767], [10.136, 9.373, 12.229], [7.541, 5.536, 7.446], [2.897, 3.779, 6.329], [4.361, 1.833, 12.792], [0.413, 10.182, 5.505], [8.28, 0.438, 8.705], [1.815, 7.09, 12.252], [4.138, 5.215, 8.168], [7.196, 8.347, 5.894], [1.556, 5.294, 10.416], [7.505, 8.284, 11.846], [0.489, 10.33, 9.926], [9.741, 10.21, 10.97], [1.524, 9.248, 9.34], [5.775, 4.157, 12.859], [1.435, 9.415, 7.745], [3.192, 10.084, 5.857], [8.231, 4.339, 5.204], [9.442, 1.231, 11.66], [5.116, 2.912, 7.631], [6.744, 0.899, 8.42], [8.351, 6.867, 9.659], [7.1, 5.345, 5.886], [7.702, 2.66, 6.931], [7.386, 6.855, 8.39], [2.987, 9.404, 9.977], [7.171, 6.848, 5.206], [1.409, 3.743, 10.13], [4.81, 5.892, 9.455], [3.293, 1.612, 11.54], [7.724, 3.259, 11.188], [4.382, 10.152, 9.692], [8.268, 6.98, 11.278], [6.044, 9.004, 12.004], [1.708, 10.411, 6.489], [7.702, 8.119, 7.423], [9.097, 1.572, 5.116], [5.268, 0.869, 13.751], [7.527, 5.51, 14.887], [4.488, 10.1, 8.086], [6.295, 1.896, 7.228], [1.224, 7.704, 9.713], [2.233, 0.582, 12.094], [5.653, 8.899, 5.912], [4.717, 10.113, 6.477], [10.487, 3.394, 6.419], [2.534, 2.995, 11.053], [2.127, 6.755, 10.661], [3.717, 6.665, 10.356], [4.511, 5.983, 22.712], [9.388, 3.906, 18.008], [10.373, 8.495, 15.408], [5.95, 9.486, 21.186], [10.266, 2.571, 16.755], [5.948, 9.639, 18.958], [3.362, 8.522, 17.164], [7.521, 0.464, 18.654], [2.118, 7.749, 18.452], [9.231, 10.056, 14.804], [0.848, 2.496, 19.014], [0.582, 6.186, 19.093], [2.069, 5.985, 22.661], [0.699, 2.486, 21.181], [9.762, 9.485, 22.712], [4.835, 0.736, 20.895], [3.014, 5.91, 18.174], [8.023, 0.925, 15.442], [3.768, 0.704, 17.932], [10.084, 7.736, 20.898], [4.954, 9.86, 17.189], [4.836, 7.734, 20.899], [3.271, 3.352, 18.233], [10.085, 4.236, 20.896], [9.362, 7.662, 18.455], [2.069, 2.486, 22.654], [7.963, 6.262, 18.067], [8.615, 4.234, 22.29], [5.952, 2.485, 21.191], [7.565, 4.183, 18.632], [9.762, 5.985, 22.712], [7.054, 6.926, 16.312], [5.786, 8.343, 15.983], [4.835, 4.234, 20.898], [2.111, 0.733, 20.699], [1.521, 9.284, 14.707], [0.7, 5.986, 21.186], [2.069, 9.489, 22.659], [3.363, 4.233, 22.287], [7.32, 2.488, 22.668], [7.363, 4.231, 20.705], [0.77, 4.877, 13.154], [4.55, 4.718, 17.687], [1.587, 4.378, 18.537], [7.363, 0.74, 20.706], [1.182, 4.149, 16.525], [7.362, 7.735, 20.704], [4.51, 9.484, 22.71], [3.363, 0.733, 22.284], [4.483, 0.026, 14.887], [5.949, 5.984, 21.188], [6.622, 0.396, 16.784], [3.364, 7.734, 22.288], [7.32, 9.488, 22.659], [1.23, 9.506, 19.074], [2.113, 4.237, 20.7], [0.547, 7.809, 17.198], [8.614, 7.734, 22.288], [9.763, 2.484, 22.71], [10.084, 0.734, 20.894], [6.684, 2.41, 19.082], [5.26, 5.803, 16.038], [4.51, 2.482, 22.713], [6.486, 3.756, 16.877], [4.197, 3.621, 15.345], [1.954, 0.821, 18.469], [7.32, 5.986, 22.661], [8.822, 1.278, 17.299], [9.324, 2.386, 15.006], [2.112, 7.735, 20.704], [0.7, 9.485, 21.184], [8.616, 0.735, 22.289], [3.645, 8.293, 14.563], [1.705, 2.56, 14.316], [1.027, 1.045, 16.745], [0.582, 0.576, 13.571], [2.186, 4.284, 14.56], [8.639, 8.105, 16.538], [8.822, 9.446, 18.931], [2.696, 6.019, 14.861], [4.976, 8.122, 12.792], [6.413, 1.882, 14.453], [6.094, 4.128, 14.887], [10.37, 6.96, 14.259], [5.806, 5.434, 18.979]]}, "notes_on_the_results": {"known_limit": "Where our DFT code holds a lanthanide's 4f shell in the core, it uses pslibrary's PAW files with an added f projector. That projector was set by agreement with VASP, so a repeat in VASP isn't wholly independent. "}, "run_times": ["melt and quench of 2 cells with the learned potential PET-MAD, 64 runs (157 atoms): 1,991 to 5,179 s each on 4 vCPUs (AMD EPYC, Intel Xeon).", "r²SCAN relaxation in our DFT code, 126 runs (157 atoms): 367 to 2,082 s each on 16 vCPUs (AMD EPYC, Intel Xeon).", "HSE06 single point in our DFT code, 4 runs (157 atoms): 545 to 947 s each on 16 vCPUs (AMD EPYC)."]}